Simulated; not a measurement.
{"formula": "Cs4AgAuBr2", "space_group": "I4/mmm", "property": "relaxed structure and formation energy", "method": {"name": "r²SCAN+rVV10", "program": "our DFT code"}, "notes": ["The values with spin–orbit coupling rest on a further run, with no atom moved. All the others leave it out. In our tests on six compounds, our DFT code and VASP differed by 0.01 eV per atom on average in the coupling's effect on the formation energy.", "The hull is built from a list of measured and predicted phases of these elements, in the same method. Most of those were relaxed by a learned potential and then loosely by DFT, which in a few left the potential's cell as it was.", "In our tests the cohesive energies of 22 transition metals missed by 0.4 eV per atom on average, and a compound carries its elements' errors in proportion.", "A label such as Cs1 counts that element's sites, in the structure's order.", "The formation energy is relative to bcc Cs, fcc Ag, fcc Au and solid Br₂.", "r²SCAN+rVV10 puts Cu's and Ag's filled d levels too high, so such a compound's gap is typically 0.6 to 1.1 eV too narrow, and can close."], "structure": {"cell": {"a": 7.244, "c": 14.488}, "sites": [["Cs", "4c", 0, 0.5, 0], ["Cs", "4e", 0, 0, 0.2555], ["Ag", "2a", 0, 0, 0], ["Au", "2b", 0, 0, 0.5], ["Br", "4d", 0, 0.5, 0.25]], "relaxed_in": "r²SCAN+rVV10", "before_relaxation": {"source": "a calculated one from the Alexandria database", "space_group": "Fmmm", "cell": {"a": 10.007, "b": 10.995, "c": 15.118}, "sites": [["Cs", "8e", 0.25, 0.25, 0], ["Cs", "8i", 0, 0, 0.2554], ["Ag", "4a", 0, 0, 0], ["Au", "4b", 0, 0, 0.5], ["Br", "8f", 0.25, 0.25, 0.25]]}}, "values": {"formation_energy_eV_per_atom": -0.999, "energy_above_hull_meV_per_atom": 115, "cohesive_energy_eV_per_atom": 2.63, "band_gap_eV": 1.62, "gap_is_direct": true, "least_direct_gap_eV": 1.62, "density_g_per_cm3": 4.35, "volume_Å3_per_atom": 47.52, "magnetic_order": "none", "formation_energy_with_spin_orbit_eV_per_atom": -0.981, "band_gap_with_spin_orbit_eV": 1.52, "least_direct_gap_with_spin_orbit_eV": 1.52, "dimensions_of_bonding": 3, "is_polar": false, "nearest_neighbours_Å": {"Cs–Au": 3.54, "Cs–Ag": 3.62, "Cs–Br": 3.62}, "neighbours": {"Cs1": "2 Br at 3.62 Å, 2 Ag at 3.62 Å and 2 Au at 3.62 Å", "Cs2": "1 Au at 3.54 Å, 4 Br at 3.62 Å and 1 Ag at 3.70 Å", "Ag": "6 Cs (4 at 3.62 and 2 at 3.70 Å) [octahedron]", "Au": "6 Cs (2 at 3.54 and 4 at 3.62 Å) [octahedron]", "Br": "6 Cs at 3.62 Å [BrCs₆ octahedron]"}, "lowest_mixture_of_other_formulas": [{"formula": "CsBr", "space_group": "Pm-3m", "share_of_atoms": 0.5, "formation_energy_eV_per_atom": -2.06, "structure_is_from": "the Materials Project"}, {"formula": "Cs5Au3", "space_group": "P4/ncc", "share_of_atoms": 0.333, "formation_energy_eV_per_atom": -0.253, "structure_is_from": "Alexandria"}, {"formula": "Ag", "share_of_atoms": 0.125}, {"formula": "Cs", "share_of_atoms": 0.042}], "energy_above_that_mixture_meV_per_atom": 115}, "notes_on_the_results": {"notes": ["DFT reaches this structure both by itself and after a learned potential has taken the relaxation's first steps. No distortion of lower symmetry was looked for, except any that an order of spins or orbitals brings, so the crystal may be unstable against one.", "The crystal's relaxation began in space group Fmmm with 8 atoms in the primitive cell, and ended within 0.03 Å of the higher symmetry of space group I4/mmm.", "Another structure of this formula, one from Alexandria in space group Fmmm, is level with the crystal, and has nearly the same volume.", "No moments survive from a start with parallel spins.", "The band gap is direct, at the zone-boundary point k = (0.5, 0.5, 0). Here k is in the reciprocal axes of the conventional cell."], "on_the_method": {"known_error": "On compounds with a large volume per atom in our tests, it missed measured formation enthalpies by 0.06 eV per atom and volumes by 1.7% on average. Its competing phases and elements may have used any of our builds. Put on one zero, their energies agreed within 0.13 meV per atom in nine of ten, but about one magnetic run in fifty ended in another state."}}, "run_times": {"relaxation_and_ground_state": ["The learned potential PET-MAD, first guess at the structure, which DFT may not use (8 atoms): 11 s on 4 vCPUs (AMD EPYC).", "Our DFT code, r²SCAN+rVV10 single point, 3 runs (8 atoms): from 8 s (16 k-points) to 20 s (32 k-points, spin-polarised) on 4 vCPUs (Intel Xeon), summing to 46 s.", "Our DFT code, r²SCAN+rVV10 relaxation, 2 runs (8 atoms): 18 s (16 k-points, 4 steps) and 23 s (32 k-points, 6 steps) on 4 vCPUs (Intel Xeon).", "Our DFT code, r²SCAN+rVV10 relaxation (8 atoms, 5×5×5 k-mesh, 3 steps): 10 s on 16 vCPUs (Intel Xeon).", "Our DFT code, r²SCAN+rVV10 single point with band energies, 4 runs (8 atoms, 32 k-points): from 11 s (bands at 6 k-points) to 25 s (bands at 34 k-points) on 4 vCPUs (Intel Xeon), summing to 74 s.", "Our DFT code, r²SCAN+rVV10+SOC single point with band energies (8 atoms, 16 k-points, bands at 7 k-points): 7 s on 16 vCPUs (Intel Xeon).", "Together these used 16 vCPU-minutes."]}}